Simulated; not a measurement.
{"formula": "NbON", "space_group": "P1", "property": "spin–orbit splittings at the band edges", "method": {"name": "r²SCAN with spin–orbit coupling", "program": "dft", "known_error": "In our tests on 11 semiconductors with no atom heavier than tellurium, r²SCAN's split-off energies were typically 5% under the measured ones (in Carrier and Wei, arXiv:cond-mat/0403409), while its gaps are usually too narrow, and its spin splittings have had only one test against measurement (Sakano et al., arXiv:1205.3005)."}, "notes": ["The bands, and so the gap, were made self-consistent with spin–orbit coupling, with no atom moved.", "Coordinates of k are in the reciprocal axes of the conventional cell.", "The remaining notes are on the crystal's structure and ground state.", "The gap in r²SCAN is typically 20 to 30% too narrow, by our tests."], "structure": {"cell": {"a": 4.985, "b": 5.209, "c": 10.093, "alpha": 89.81, "beta": 89.99, "gamma": 80.16}, "sites": [["Nb", "1a", 0, 0, 0], ["Nb", "1a", 0.0003, 0.5061, 0.703], ["Nb", "1a", 0.4097, 0.4407, 0.952], ["Nb", "1a", 0.4122, 0.9421, 0.7508], ["Nb", "1a", 0.4166, 0.4317, 0.451], ["Nb", "1a", 0.423, 0.95, 0.2552], ["Nb", "1a", 0.9875, 0.0108, 0.5025], ["Nb", "1a", 0.9906, 0.4995, 0.1972], ["O", "1a", 0.1469, 0.7506, 0.3521], ["O", "1a", 0.6367, 0.574, 0.3148], ["O", "1a", 0.6433, 0.0717, 0.8874], ["O", "1a", 0.644, 0.5725, 0.8162], ["O", "1a", 0.7626, 0.3681, 0.0662], ["O", "1a", 0.7632, 0.3711, 0.5695], ["O", "1a", 0.7638, 0.8701, 0.1359], ["O", "1a", 0.7644, 0.8738, 0.6396], ["N", "1a", 0.1419, 0.2549, 0.3485], ["N", "1a", 0.1487, 0.2478, 0.8497], ["N", "1a", 0.1497, 0.7478, 0.8524], ["N", "1a", 0.2529, 0.6927, 0.098], ["N", "1a", 0.2565, 0.6999, 0.5944], ["N", "1a", 0.2585, 0.1962, 0.1034], ["N", "1a", 0.2581, 0.2001, 0.6057], ["N", "1a", 0.6458, 0.0719, 0.3871]], "relaxed_in": "r²SCAN", "starting_structure": "a calculated one from the Materials Project"}, "values": {"r²SCAN_gap_without_the_coupling_eV": 1.89, "r²SCAN_gap_with_the_coupling_eV": 1.88, "valence_top_at": "near k = (0, 0.02, −0.29)", "conduction_bottom_at": "zone-boundary point k = (0.5, 0, 0)", "valence_spin_splitting_meV": 2, "conduction_spin_splitting_meV": 0, "conduction_spin_splitting_coefficient_α_eV_Å": "under 0.05"}, "measured": ["Measured on NbNO (P21/c): band gap 2.1 eV (film).", "Measured on NbNO (P21/c): optical gap 2.1 eV (at an unstated temperature, on a film)."], "ground_state": {"method": "r²SCAN", "program": "dft", "energy_above_hull_meV_per_atom": 25, "magnetic_order": "none"}, "notes_on_the_results": {"notes": ["Without the coupling, neither edge is a threefold level that lies clear of the other bands, so no split-off energy is given.", "Spins at the valence edge: the band's two branches lie 1.8 meV apart. The edge lies 0.132 Å⁻¹ from the zone-boundary point k = (0, 0, 0.5), where time reversal makes them meet, and 3.6 meV higher than the band there. That is more than the splitting, so the edge has been moved by something else, and no linear coefficient describes it.", "Spins at the conduction edge: the band's two branches lie within 1 meV of each other. Near the zone-boundary point k = (0.5, 0, 0) they have no splitting that is linear in k, or one with a coefficient under 0.05 eV Å. The fit gives about 0.032, which is too small to be resolved here.", "The remaining notes are on the crystal's structure and ground state.", "The crystal lies 25 meV per atom above another structure of this formula, a measured one (COD 1525453) in space group P2_1/c."]}, "run_times": {"this_property": ["r²SCAN+SOC single point with band energies (24 atoms, 40 k-points, with a search for the band edges over many further k-points): 94 s on 16 vCPUs (AMD EPYC)."]}}